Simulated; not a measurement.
{"formula": "KC8", "space_group": "Fddd", "property": "Bader charges", "method": {"name": "r²SCAN, with Bader's analysis of the density", "program": "our DFT code", "known_error": "In our tests on over 100 crystals, our DFT code's and VASP's mean charges of an element differed by 0.01 e in the median, and by about 0.3 e at most, in perchlorates, where our DFT code's match a calculation with all the electrons."}, "notes": ["A Bader charge is not an oxidation state: in a salt it's usually smaller, and in an alloy it also counts how the atoms share the space.", "Our own script averages the atoms' charges, and gives any maximum of the density on a bond between two like atoms of a non-metal or metalloid to those atoms.", "Electrons between the atoms, as in an electride, count as an atom's unless the density has a maximum there."], "structure": {"origin_choice": 2, "cell": {"a": 4.952, "b": 8.578, "c": 21.233}, "sites": [["K", "8a", 0.125, 0.125, 0.125], ["C", "32h", 0.1249, 0.2917, 0.5012], ["C", "32h", 0.1248, 0.2917, 1]], "relaxed_in": "r²SCAN", "starting_structure": "a calculated one from the Materials Project"}, "values": {"mean_charges_e": {"K": 0.82, "C": -0.1}, "mean_basin_volumes_Å3": {"K": 23.7, "C": 10.4}}, "ground_state": {"method": "r²SCAN", "program": "our DFT code", "energy_above_hull_meV_per_atom": 0, "magnetic_order": "none"}, "notes_on_the_results": {"notes": ["The basins leave out 5% of the cell, where the density is under 0.001 electrons per bohr³."]}, "run_times": {"this_property": ["Our DFT code, r²SCAN single point with Bader charges (18 atoms, 400 k-points): 9 s on 16 vCPUs (AMD EPYC)."]}}